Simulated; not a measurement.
{"formula": "CuCdAlS3", "space_group": "Cm", "property": "Seebeck coefficient against doping and temperature", "of": {"carriers": "electrons"}, "method": {"name": "Boltzmann equation at a constant relaxation time, on HSE06's bands with spin–orbit coupling, as our own script fitted them to its levels and r²SCAN's", "program": "The DFT code and BoltzTraP2 26.3.1"}, "notes": ["BoltzTraP2 interpolated the bands from 413 k-points that symmetry leaves distinct, and misses further points near the edges by about 1 meV.", "Each mass is that of one parabolic band with as many electrons and the same conductivity or Seebeck coefficient.", "The values without an axis are for grains of all orientations side by side. In so low a symmetry the axes are the conductivity's principal ones, which are found anew at each doping and temperature.", "While one sign of carrier conducts, the coefficient depends on how the relaxation time changes with energy, and not on its length. The second set of values has scattering in proportion to the density of states, which in doped crystals missed measurements by more, nearly always falling short, and sometimes had the wrong sign.", "The highest power factor is sought among the dopings of 10¹⁷ to 10²¹ per cm³ that give the coefficient the carriers' own sign, and leave the Fermi level within 0.5 eV of the gap.", "Doping only moves the Fermi level in the static crystal's bands, which is crude at 10²¹ per cm³. Phonon drag and polarons are left out, and whether the crystal can be so doped or so heated isn't calculated.", "The remaining notes are on the crystal's structure and ground state.", "r²SCAN puts Cu's and Ag's filled d levels too high, so such a compound's gap is typically 0.6 to 1.1 eV too narrow, and can close."], "caution": "Some of these results are doubtful; see the notes after them.", "values": {"net_doping_per_cm3": [1e+18, 1e+19, 1e+20, 1e+21], "seebeck_coefficient_microvolt_per_K": {"300 K": [-302, -128, -34, null], "600 K": [-393, -204, -67, null], "900 K": [-448, -255, -98, null]}, "seebeck_coefficient_with_scattering_by_density_of_states_microvolt_per_K": {"300 K": [-252, -90, -14, null], "600 K": [-340, -155, -30, null], "900 K": [-391, -200, -49, null]}, "seebeck_coefficient_by_axis_microvolt_per_K": {"best conducting": {"300 K": [-303, -128, -35, null], "600 K": [-394, -205, -69, null], "900 K": [-450, -257, -102, null]}, "second": {"300 K": [-302, -128, -34, null], "600 K": [-393, -204, -68, null], "900 K": [-449, -256, -100, null]}, "third": {"300 K": [-302, -127, -32, null], "600 K": [-392, -203, -64, null], "900 K": [-445, -252, -92, null]}}, "conductivity_over_relaxation_time_1e18_per_ohm_m_s": {"300 K": [0.12, 1.2, 9.6, null], "600 K": [0.11, 1.1, 9.4, null], "900 K": [0.11, 1.1, 9.1, null]}, "conductivity_over_relaxation_time_by_axis_1e18_per_ohm_m_s": {"best conducting": {"300 K": [0.13, 1.3, 10, null], "600 K": [0.12, 1.2, 10, null], "900 K": [0.12, 1.1, 9.9, null]}, "second": {"300 K": [0.12, 1.2, 9.5, null], "600 K": [0.11, 1.1, 9.3, null], "900 K": [0.11, 1.0, 9.0, null]}, "third": {"300 K": [0.12, 1.1, 8.8, null], "600 K": [0.11, 1.1, 8.6, null], "900 K": [0.1, 0.98, 8.2, null]}}, "fermi_level_above_the_conduction_band_bottom_eV": {"300 K": [-0.02, 0.07, 0.31, null], "600 K": [-0.1, 0.03, 0.3, null], "900 K": [-0.21, -0.02, 0.28, null]}, "conductivity_mass_in_electron_masses": {"300 K": [0.23, 0.24, 0.29, null], "600 K": [0.25, 0.25, 0.3, null], "900 K": [0.26, 0.27, 0.31, null]}, "seebeck_mass_in_electron_masses": {"300 K": [0.22, 0.23, 0.24, null], "600 K": [0.23, 0.23, 0.25, null], "900 K": [0.23, 0.24, 0.25, null]}, "highest_power_factor_over_relaxation_time_1e10_W_per_m_K2_s": {"300 K": 1.9, "600 K": 5.2, "900 K": 9.2}, "doping_at_that_power_factor_per_cm3": {"300 K": 9e+18, "600 K": 3e+19, "900 K": 5e+19}, "seebeck_coefficient_at_that_power_factor_microvolt_per_K": {"300 K": -133, "600 K": -138, "900 K": -137}, "gap_of_these_bands_eV": 1.93}, "structure": {"cell": {"a": 12.811, "b": 3.834, "c": 5.531, "beta": 115.36}, "sites": [["Cu", "2a", 0, 0, 0], ["Cd", "2a", 0.331, 0, 0.3161], ["Al", "2a", 0.6573, 0, 0.632], ["S", "2a", 0.1497, 0, 0.8632], ["S", "2a", 0.5083, 0, 0.2315], ["S", "2a", 0.8283, 0, 0.6111]], "relaxed_in": "r²SCAN", "starting_structure": "a calculated one, made by putting other elements into a structure from the Materials Project or the Crystallography Open Database and relaxing it with the learned potential PET-OMat"}, "ground_state": {"method": "r²SCAN", "program": "dft", "energy_above_hull_meV_per_atom": 28, "magnetic_order": "none"}, "notes_on_the_results": {"notes": ["The bands are r²SCAN's, corrected by a fit to HSE06's own levels at 66 k-points. Near the edges the fit misses a point that is left out of it by about 1 meV, on average.", "The bands have a gap of 1.93 eV, against a gap of 1.08 eV in r²SCAN with spin–orbit coupling.", "Within 0.3 eV of their bottom, the conduction bands have minima at Γ (one valley).", "A null Seebeck coefficient at one doping is where the Fermi level would lie over 0.5 eV beyond the gap, which wasn't calculated."], "on_the_method": {"known_error": "In our only tests with gaps over 1 eV in r²SCAN, on three oxides and TiCoSb, whose gaps reach 2.2 eV, it fell short of all 14 measured coefficients, typically by a third."}}, "run_times": {"this_property": ["r²SCAN+SOC single point with band energies, 3 runs (6 atoms, 64 k-points): from 16 s (bands at 94 k-points) to 19 s (bands at 196 k-points) on 16 vCPUs (AMD EPYC), summing to 51 s.", "r²SCAN+SOC single point with band energies, 2 runs (6 atoms, 64 k-points): 15 s (bands at 8 k-points) and 23 s (bands at 18 k-points) on 4 vCPUs (AMD EPYC).", "Gaussian-process model of a hybrid's correction to the bands, 3 runs: 2 to 3 s each on 4 vCPUs (Intel Xeon), summing to 7 s.", "HSE06+SOC single point with band energies, 2 runs (6 atoms, 48 k-points, light settings): 89 s (bands at 20 k-points) and 1.8 min (bands at 28 k-points) on 16 vCPUs (AMD EPYC).", "BoltzTraP2, band interpolation and Boltzmann transport (6 atoms, 8 bands, 413 irreducible k-points): 7 s on 4 vCPUs (Intel Xeon).", "BoltzTraP2, band interpolation and search for valleys (6 atoms, 8 bands, 413 irreducible k-points): 4 s on 4 vCPUs (Intel Xeon).", "Together these used 69 vCPU-minutes."]}}